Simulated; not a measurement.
{"material": "amorphous SiO₂/largely crystalline HfO₂ with an oxide layer of 75% Y and 25% Mo", "family": "dipole layers between amorphous silica and largely crystalline hafnia", "design": {"dopant": "Y", "codopant": "Mo", "share": 25}, "added_cations_1e14_per_cm2": {"Mo": 1.81, "Y": 5.44}, "method": "Learned potentials made this structure. NEP89 quenched the two films, and PET-MAD relaxed them, and then, with every mass set to 25 u, melted the middle of the stack at 5000 K, held it at 3200 K for 4.5 ps, cooled it to 1400 K in 9 ps and then to 100 K, and relaxed it. r²SCAN at 500 eV (PAW, Γ point, dipole correction) then relaxed it for up to 12 steps, towards 0.12 eV/Å. Atoms tagged 0 stayed where the potentials put them, and those tagged 2 moved as one body. The undoped stacks' and crystalline oxides' values were calculated beforehand in the DFT code, with the same PAW files. A threshold shift is the vacuum step of a blank, which is the same stack with a layer of HfO₂, less this stack's.", "check_against_measurements": "This method missed its check: for six elements, differences between mean shifts were 0.32 V off, where 0.25 was allowed and predicting no change gives 0.44. That supports a large change's direction, and not its size. The other quantities are unchecked. No measured shift was compared for Mo. Measured with Y alone, in other stacks: −0.14 V for 0.1 nm of its oxide, and −0.22 V for 0.7 nm (Zheng et al., IEEE Transactions on Electron Devices, 2022).", "limits": "There is no silicon channel, gate metal or fixed charge, and the layer was put at the interface by hand. The potentials have no explicit long-range electrostatics. PET-MAD's energies favour large dipoles more than r²SCAN's do, so it probably exaggerates differences between layers. The slab's free faces can set its gap. The melt's height is fixed by an assumed volume for each oxide, which the added thickness mostly repeats.", "note": "This is one small glass. Its step scatters from glass to glass by 0.6 to 1.2 V, depending on the layer, so only the mean of many is a prediction. A state's shares are as the DFT code divides it among the atoms, and another division would give other shares.", "zero_of_the_shifts": "The blank only adds HfO₂ to HfO₂, which should shift nothing, yet its vacuum step lies 0.26 ± 0.05 V from that of the stack with no layer, for an unknown cause. So the zero of these shifts is unsure by about that much, and those from the blank were mostly more negative than the measured ones.", "threshold_shift_of_all_cells_V": {"mean": -0.419, "standard_error": 0.08, "cells": 128, "mean_from_the_stack_with_no_layer": -0.154}, "r2SCAN": {"vacuum_step_hafnia_less_silica_eV": -1.094, "slab_gap_eV": 2.946, "highest_filled_state_shares": {"O": 0.94, "Si": 0.0, "Hf": 0.05, "Y": 0.01, "Mo": 0.0}, "lowest_empty_state_shares": {"O": 0.39, "Si": 0.01, "Hf": 0.04, "Y": 0.0, "Mo": 0.57}, "threshold_shift_V": -0.581, "largest_force_left_eV_per_angstrom": 0.084, "dopants": {"Mo": {"effective_coordination_number": 4.43, "oxygen_bond_angstrom": 1.811, "share_of_its_oxygens_on_Si": 0.11, "share_of_its_oxygens_on_Hf": 0.78}, "Y": {"effective_coordination_number": 5.31, "oxygen_bond_angstrom": 2.286, "share_of_its_oxygens_on_Si": 0.17, "share_of_its_oxygens_on_Hf": 0.87}}, "Si_O_Si_bridges": 45, "oxygens_on_one_Si": 6, "O_O_bonds": 0}, "structure_from_the_learned_potentials": {"cell_angstrom": [10.5, 10.5, 30.0], "elements": "O O O Si O O O Si Si Si O O O O Si O O O O O O O O O O Si Si O O O Si Si O Si O O Si O O O Si Si Si O Si O O Si O O O O O O O O Si O Si O O Si Si O Si O Si Si O Si O O O Hf O O Hf O O Hf O O O Hf O O Hf Hf Hf O O Hf Hf O O O Hf Hf O O O O O O O Hf O Hf Hf Hf O O O O O O O Hf O O Hf O O Hf O Hf O O O Hf Hf O Hf O O O O O O O O Hf Hf O O O O O Y Mo O O Y O Y O Mo O Y O O O O Y Y O O", "tags": "10011101101011011000001010011010111000100000101001110010001011000011011122122111111212222111221121222212211112121222111122112111111121211222212111111111111111111111111", "positions_angstrom": [[9.173, 10.224, 12.498], [8.244, 7.063, 5.3], [1.873, 1.411, 7.119], [1.998, 3.841, 11.499], [1.659, 5.19, 12.385], [2.175, 6.287, 10.309], [1.326, 9.439, 7.388], [6.603, 6.519, 10.747], [10.048, 2.781, 9.75], [7.905, 9.722, 8.595], [7.226, 7.911, 11.542], [9.821, 8.393, 6.578], [5.45, 7.437, 10.04], [2.088, 2.718, 12.653], [4.308, 3.884, 6.508], [2.319, 0.938, 14.474], [5.598, 2.976, 10.498], [9.495, 9.501, 8.925], [7.973, 9.884, 5.384], [5.726, 4.216, 5.785], [7.394, 2.097, 5.652], [3.8, 10.243, 7.613], [9.02, 2.046, 13.382], [7.485, 3.846, 7.701], [7.443, 5.865, 9.558], [7.238, 3.66, 6.088], [0.405, 1.994, 6.868], [0.914, 3.26, 10.446], [6.982, 1.206, 11.88], [1.698, 5.361, 7.855], [6.688, 4.956, 13.377], [2.68, 9.256, 8.236], [3.335, 3.994, 10.608], [3.094, 9.341, 11.359], [9.266, 1.729, 10.68], [7.784, 0.582, 7.714], [1.443, 4.853, 6.324], [3.001, 4.612, 5.814], [1.448, 2.9, 18.026], [8.394, 4.509, 5.31], [8.338, 4.94, 8.559], [3.43, 1.327, 7.508], [1.965, 6.646, 8.794], [0.536, 7.417, 8.851], [6.014, 8.818, 10.737], [4.382, 4.26, 8.112], [9.25, 4.168, 9.612], [0.031, 8.687, 7.981], [7.431, 8.528, 7.556], [2.534, 9.501, 9.837], [4.741, 9.5, 11.423], [6.137, 5.61, 11.968], [0.649, 3.451, 6.231], [0.347, 5.81, 5.521], [6.871, 9.817, 9.814], [4.195, 2.248, 6.421], [9.213, 5.822, 5.836], [9.158, 5.789, 7.463], [5.812, 2.325, 12.013], [9.852, 1.128, 5.988], [2.638, 7.961, 12.104], [2.898, 1.361, 13.03], [8.248, 0.815, 6.16], [3.086, 7.684, 8.175], [8.273, 8.459, 6.141], [10.147, 2.132, 8.264], [1.571, 6.738, 11.762], [4.32, 3.331, 9.519], [3.798, 1.894, 8.981], [8.61, 1.172, 12.045], [2.489, 0.126, 12.084], [6.39, 3.393, 13.09], [9.189, 1.044, 22.424], [5.266, 9.88, 23.125], [0.302, 5.553, 18.578], [3.992, 2.738, 24.323], [5.465, 6.201, 22.813], [9.554, 7.924, 22.026], [8.212, 6.467, 19.111], [5.033, 4.247, 19.179], [6.711, 8.854, 18.034], [0.81, 2.482, 20.793], [5.243, 0.199, 16.219], [2.885, 7.763, 24.069], [1.202, 3.898, 15.555], [1.097, 4.414, 22.63], [5.359, 2.668, 22.782], [7.819, 1.001, 23.961], [0.428, 6.41, 22.612], [2.839, 0.181, 19.828], [10.053, 1.864, 15.755], [8.35, 10.078, 18.585], [2.645, 4.416, 23.932], [3.446, 9.718, 24.518], [8.819, 3.758, 22.098], [7.252, 6.87, 21.75], [0.027, 2.612, 22.89], [1.153, 1.216, 19.213], [6.064, 8.149, 23.614], [6.914, 5.988, 24.31], [3.851, 4.321, 22.287], [6.38, 4.386, 22.406], [1.446, 6.962, 20.819], [8.779, 9.522, 23.923], [1.191, 8.358, 23.16], [6.413, 7.678, 19.635], [3.27, 5.904, 16.225], [6.724, 8.996, 15.986], [7.84, 5.015, 20.726], [8.04, 7.622, 23.484], [9.849, 8.344, 18.054], [9.188, 2.671, 24.442], [10.315, 9.248, 14.848], [1.514, 2.746, 24.495], [1.616, 6.172, 24.374], [1.169, 0.755, 22.954], [5.438, 6.572, 18.001], [2.7, 8.676, 20.206], [0.552, 9.491, 20.464], [4.955, 8.964, 20.346], [10.276, 9.851, 22.361], [3.919, 7.791, 22.411], [9.694, 1.096, 18.798], [1.653, 4.998, 17.167], [6.203, 0.058, 24.7], [9.948, 7.538, 19.965], [8.162, 8.845, 20.165], [6.83, 2.398, 16.051], [7.511, 9.552, 14.267], [9.15, 6.341, 17.155], [1.582, 1.914, 16.056], [7.966, 7.365, 15.962], [7.951, 4.314, 23.808], [1.472, 0.32, 17.288], [6.482, 0.939, 22.396], [9.819, 5.662, 20.933], [7.284, 3.879, 19.228], [6.713, 2.753, 24.291], [9.344, 6.047, 23.82], [3.869, 0.941, 22.447], [4.07, 6.029, 24.332], [9.125, 0.287, 14.725], [2.744, 1.137, 24.093], [2.395, 8.141, 18.434], [5.386, 4.304, 17.09], [4.475, 1.695, 12.705], [5.121, 2.803, 20.639], [0.478, 6.519, 16.243], [8.316, 2.6, 17.738], [5.025, 6.017, 16.307], [8.246, 5.33, 13.601], [5.168, 7.734, 15.677], [1.416, 4.535, 20.258], [4.608, 2.153, 18.224], [9.685, 3.851, 14.593], [7.015, 0.991, 18.873], [5.164, 1.95, 16.508], [8.249, 10.439, 16.561], [9.002, 8.075, 13.215], [5.643, 5.804, 20.396], [8.9, 4.449, 16.563], [3.748, 2.592, 15.694], [5.775, 5.386, 14.671], [5.071, 0.784, 19.91], [1.067, 8.687, 16.708], [3.096, 4.789, 18.85], [0.101, 7.257, 12.074]]}, "structure_after_r2SCAN": {"cell_angstrom": [10.5, 10.5, 30.0], "elements": "O O O Si O O O Si Si Si O O O O Si O O O O O O O O O O Si Si O O O Si Si O Si O O Si O O O Si Si Si O Si O O Si O O O O O O O O Si O Si O O Si Si O Si O Si Si O Si O O O Hf O O Hf O O Hf O O O Hf O O Hf Hf Hf O O Hf Hf O O O Hf Hf O O O O O O O Hf O Hf Hf Hf O O O O O O O Hf O O Hf O O Hf O Hf O O O Hf Hf O Hf O O O O O O O O Hf Hf O O O O O Y Mo O O Y O Y O Mo O Y O O O O Y Y O O", "tags": "10011101101011011000001010011010111000100000101001110010001011000011011122122111111212222111221121222212211112121222111122112111111121211222212111111111111111111111111", "positions_angstrom": [[9.398, 10.33, 12.371], [8.244, 7.063, 5.3], [1.873, 1.411, 7.119], [2.053, 3.794, 11.478], [1.661, 5.124, 12.376], [2.17, 6.236, 10.3], [1.326, 9.439, 7.388], [6.646, 6.553, 10.698], [10.083, 2.823, 9.716], [7.905, 9.722, 8.595], [7.249, 7.93, 11.527], [9.821, 8.393, 6.578], [5.476, 7.463, 10.012], [2.132, 2.653, 12.624], [4.308, 3.884, 6.508], [2.618, 0.937, 14.476], [5.694, 2.969, 10.397], [9.495, 9.501, 8.925], [7.973, 9.884, 5.384], [5.726, 4.216, 5.785], [7.394, 2.097, 5.652], [3.8, 10.243, 7.613], [9.159, 2.19, 13.205], [7.485, 3.846, 7.701], [7.474, 5.925, 9.495], [7.238, 3.66, 6.088], [0.405, 1.994, 6.868], [0.967, 3.248, 10.414], [7.069, 1.196, 11.82], [1.698, 5.361, 7.855], [6.834, 4.931, 13.222], [2.68, 9.256, 8.236], [3.412, 3.966, 10.633], [3.119, 9.295, 11.361], [9.255, 1.761, 10.558], [7.784, 0.582, 7.714], [1.443, 4.853, 6.324], [3.001, 4.612, 5.814], [1.762, 3.149, 17.837], [8.394, 4.509, 5.31], [8.338, 4.94, 8.559], [3.43, 1.327, 7.508], [1.965, 6.646, 8.794], [0.536, 7.417, 8.851], [6.034, 8.828, 10.739], [4.382, 4.26, 8.112], [9.302, 4.221, 9.604], [0.031, 8.687, 7.981], [7.431, 8.528, 7.556], [2.557, 9.484, 9.843], [4.76, 9.479, 11.447], [6.202, 5.567, 11.845], [0.649, 3.451, 6.231], [0.347, 5.81, 5.521], [6.862, 9.834, 9.803], [4.195, 2.248, 6.421], [9.213, 5.822, 5.836], [9.158, 5.789, 7.463], [5.902, 2.314, 11.909], [9.852, 1.128, 5.988], [2.696, 7.896, 12.089], [3.015, 1.322, 12.968], [8.248, 0.815, 6.16], [3.086, 7.684, 8.175], [8.273, 8.459, 6.141], [10.147, 2.132, 8.264], [1.604, 6.69, 11.766], [4.365, 3.32, 9.503], [3.798, 1.894, 8.981], [8.699, 1.222, 11.955], [2.504, 0.062, 12.107], [6.43, 3.379, 13.006], [9.492, 1.286, 22.122], [5.568, 10.123, 22.822], [0.62, 5.896, 18.303], [4.294, 2.98, 24.02], [5.767, 6.443, 22.51], [9.868, 8.163, 21.721], [8.538, 6.727, 18.804], [5.326, 4.479, 18.921], [7.019, 9.126, 17.789], [1.109, 2.726, 20.543], [5.544, 0.482, 15.975], [3.187, 8.006, 23.766], [1.53, 4.139, 15.354], [1.4, 4.656, 22.327], [5.661, 2.91, 22.48], [8.121, 1.243, 23.658], [0.73, 6.652, 22.31], [3.181, 0.411, 19.592], [10.403, 2.102, 15.501], [8.692, 10.344, 18.328], [2.947, 4.659, 23.629], [3.748, 9.96, 24.215], [9.116, 3.998, 21.799], [7.562, 7.111, 21.442], [0.329, 2.854, 22.587], [1.464, 1.415, 19.011], [6.367, 8.391, 23.311], [7.216, 6.231, 24.007], [4.154, 4.563, 21.984], [6.682, 4.629, 22.103], [1.757, 7.226, 20.534], [9.081, 9.764, 23.62], [1.493, 8.601, 22.857], [6.769, 7.936, 19.386], [3.541, 6.246, 15.997], [6.939, 9.302, 15.764], [8.155, 5.259, 20.427], [8.342, 7.865, 23.181], [10.192, 8.614, 17.754], [9.49, 2.913, 24.139], [10.584, 9.436, 14.679], [1.816, 2.989, 24.192], [1.918, 6.414, 24.071], [1.471, 0.997, 22.651], [5.81, 6.847, 17.7], [3.049, 8.917, 19.968], [0.873, 9.775, 20.165], [5.334, 9.231, 20.139], [10.579, 10.093, 22.058], [4.221, 8.033, 22.108], [10.006, 1.364, 18.548], [1.96, 5.3, 16.901], [6.505, 0.3, 24.397], [10.306, 7.771, 19.645], [8.506, 9.091, 19.889], [7.143, 2.68, 15.815], [7.73, 9.865, 14.08], [9.477, 6.641, 16.836], [1.907, 2.177, 15.902], [8.338, 7.667, 15.553], [8.254, 4.557, 23.505], [1.76, 0.566, 17.115], [6.784, 1.182, 22.093], [10.134, 5.895, 20.629], [7.589, 4.133, 18.934], [7.015, 2.996, 23.988], [9.646, 6.289, 23.517], [4.171, 1.184, 22.144], [4.372, 6.271, 24.029], [9.441, 0.5, 14.544], [3.047, 1.379, 23.79], [2.764, 8.417, 18.187], [5.612, 4.517, 16.852], [4.545, 1.664, 12.52], [5.432, 3.036, 20.351], [0.805, 6.8, 15.95], [8.647, 2.858, 17.469], [5.307, 6.262, 16.067], [8.395, 5.274, 13.378], [5.523, 7.935, 15.336], [1.713, 4.766, 19.964], [4.86, 2.375, 17.946], [10.012, 4.036, 14.305], [7.342, 1.258, 18.6], [5.462, 2.253, 16.244], [8.541, 10.709, 16.332], [9.118, 8.204, 13.253], [5.961, 6.051, 20.086], [9.274, 4.727, 16.29], [4.052, 2.831, 15.37], [5.972, 5.5, 14.48], [5.412, 1.017, 19.624], [1.471, 8.962, 16.404], [3.404, 5.061, 18.592], [0.154, 7.216, 12.117]]}, "run_times": ["melt and quench of 2 cells with the learned potential PET-MAD, 64 runs (167 atoms): 3,238 to 5,527 s each on 4 vCPUs (AMD EPYC, Intel Xeon).", "r²SCAN relaxation, 128 runs (167 atoms): 131 to 953 s each on 16 vCPUs (AMD EPYC, Intel Xeon).", "HSE06 single point, 4 runs (167 atoms): 482 to 805 s each on 16 vCPUs (AMD EPYC, Intel Xeon)."]}